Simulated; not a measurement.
{"formula": "Ba2Sr2P2O", "space_group": "I4/mmm", "property": "lattice thermal conductivity", "of": {"temperature_K": 600}, "method": {"name": "the phonons' Boltzmann equation with three-phonon, four-phonon and isotope scattering, and wave-like tunnelling between branches, on forces from r²SCAN+rVV10", "program": "The DFT code, phono3py 4.13 and FourPhonon 1.3, with our own scripts for the force constants", "known_error": "In our tests near 300 K, some in PBEsol, crystals that were too anharmonic for this method or had imaginary modes came out at 0.3 to 4 times the measured value."}, "notes": ["The crystal is taken as perfectly ordered, and any mixing of its elements on one kind of site, as in a solid solution, would usually lower the conductivity, and greatly if their masses differ widely.", "Wavevectors q are in the reciprocal axes of the conventional cell."], "caution": "Some of these results are doubtful; see the notes after them.", "structure": {"cell": {"a": 4.855, "c": 16.71}, "sites": [["Ba", "4e", 0, 0, 0.1734], ["Sr", "4c", 0, 0.5, 0], ["P", "4e", 0, 0, 0.3697], ["O", "2a", 0, 0, 0]], "relaxed_in": "r²SCAN+rVV10", "starting_structure": "a calculated one, made by putting other elements into a structure from the Materials Project or the Crystallography Open Database and relaxing it with the learned potential PET-OMat"}, "values": {"conductivity_W_per_m_K": null}, "ground_state": {"method": "r²SCAN+rVV10", "program": "dft", "energy_above_hull_meV_per_atom": 0, "magnetic_order": "none"}, "notes_on_the_results": {"notes": ["The conductivity isn't settled, since at 600 K the calculated widths of its phonons are on average 13.7% of their frequencies, and we trust this perturbation theory only up to 8%. Without four-phonon scattering, whose calculated rates are unsure once they are so high, the mean width would be 7.4%. The fitted force constants give no imaginary phonon.", "The solution itself came to 0.98 W/(m K), as a mean over directions. That and the figures below may be far off, and count as no values. In our tests, crystals that were too anharmonic mostly came out at 0.4 to 0.9 times their measured conductivities, but CuI at 4 times. The force constants were fitted to the forces in 98 randomly displaced supercells, with Born charges found by perturbation theory with r²SCAN.", "By direction, the solution came to 1.03 W/(m K) in the plane of a and b, and 0.90 along c.", "The heat capacity is 1.45 MJ/(m³ K). In displacements as large as classical thermal motion's, the cubic forces are 24% of the harmonic ones. The strongest bonds set that figure, which says little of a loosely held atom. Over all the modes, most of which carry little heat, the phonons' widths are on average 13.7% of their frequencies, and would be 7.4% without four-phonon scattering. Four-phonon collisions make 33% of the scattering of those that carry the heat.", "Half of the heat is carried by phonons below 38 cm⁻¹, and nine tenths below 231, in a spectrum that reaches 442 and whose widest gap runs from 284 to 351. Half is carried by free paths of over 6.3 nm, in modes that hold 0.85% of the heat capacity. Half is carried by phonons that are faster than 2.3 km/s, and half by those that live longer than 2.7 ps. These medians follow whichever modes still carry the heat, so more scattering can raise them.", "By frequency, in steps of 50 cm⁻¹ from zero, the shares of the heat are 59, 17, 6, 6, 3, 0, 0 and 5%, with 3% above 400. By branch, counted from the lowest at each wavevector, the first 6 carry 27, 18, 17, 4, 4 and 3%, and the other 15 together 27%.", "These are the 8 modes with the largest shares of the heat on this mesh of 1,690 wavevectors, each with its number of equivalent wavevectors, its frequency, speed and lifetime, and their joint share: branch 1 at q = (1/13, 0, 0), ×4, 12 cm⁻¹, 2.4 km/s, 74 ps, 5.8%; branch 3 at q = (1/13, 0, 0), ×4, 26 cm⁻¹, 4.6 km/s, 14 ps, 4.0%; branch 3 at q = (1/13, 0, 1/5), ×8, 29 cm⁻¹, 4.4 km/s, 9.3 ps, 3.8%; branch 1 at q = (0, 0, 1/5), ×2, 9 cm⁻¹, 2.2 km/s, 160 ps, 3.5%; branch 2 at q = (0, 0, 1/5), ×2, 9 cm⁻¹, 2.2 km/s, 160 ps, 3.5%; branch 1 at q = (1/13, 0, 1/5), ×8, 17 cm⁻¹, 2.5 km/s, 22 ps, 3.1%; branch 2 at q = (1/13, 0, 0), ×4, 15 cm⁻¹, 2.7 km/s, 21 ps, 2.0%; branch 1 at q = (1/13, 1/13, 0), ×4, 17 cm⁻¹, 2.4 km/s, 31 ps, 2.0%. The modes nearest Γ also stand for the longer waves that the mesh misses, so their shares, and those of the lowest frequencies, depend on the mesh. The four-phonon rates are sampled at random, so the lifetime and share of a mode that is scattered mostly that way can be far off.", "It would be 46% higher without four-phonon scattering, the same with one isotope of each element, and 2% lower by relaxation times, which treat every collision as resisting the flow. Tunnelling between modes gives 24% of it, or 0.24 W/(m K), which is left out of the shares of the heat above. Our own correction for the longest sound waves, which phono3py's mesh samples poorly, gives 10% of the conductivity. In grains of 100 nm, whose walls scatter every phonon, it is 0.82 W/(m K), or 84% as much. That includes 0.24 W/(m K) of tunnelling, which was calculated again with the walls' scattering added to the modes' widths. Of the heat in those grains, tunnelling aside, half is carried below 54 cm⁻¹ and nine tenths below 361, and the lowest three branches carry 51%. With tunnelling, the conductivity within such a grain is 0.88 W/(m K) along a, 0.88 along b and 0.70 along c. Tunnelling isn't calculated again for the mean values without four-phonon scattering and with one isotope of each element, but is held at 0.24 W/(m K).", "By the fitted force constants, the lowest optical mode at Γ is 56 cm⁻¹, moving the atoms mostly perpendicular to c, with 46% of its kinetic energy on Ba and 44% on Sr; and the lowest mode of the waves that double the cell, at q = (1/2, 1/2, 0), is 18 cm⁻¹, moving the atoms mostly perpendicular to c, with 100% of its kinetic energy on Sr. Under 40 cm⁻¹ the fit can be off by tens of cm⁻¹, and can hide a weak instability. A mode can be low because its atoms are heavy, so these shares needn't show which atom is held most loosely.", "At 600 K its phonons are strongly damped. Heat then also shifts their frequencies, which is left out, and can change the value by a third or more.", "A separate calculation of its harmonic spectrum, by frozen waves, found no imaginary mode at its own wavevectors.", "The remaining notes are on the crystal's structure and ground state.", "At its size, the gap in r²SCAN+rVV10 is typically 20 to 40% too narrow, by our tests, and can be under half the real one."]}, "run_times": {"this_property": ["Drawing of randomly displaced supercells: 1 s on 4 vCPUs (AMD EPYC).", "r²SCAN+rVV10 single point, 62 runs: from 9 s (35 atoms, 2×2×2 k-mesh) to 34 s (35 atoms, 3×3×3 k-mesh) on 16 vCPUs (AMD EPYC), summing to 13 min.", "r²SCAN+rVV10 single point, 40 runs: from 16 s (21 atoms, 12 k-points) to 24 s (28 atoms, 2×2×2 k-mesh) on 4 vCPUs (AMD EPYC), summing to 14 min.", "r²SCAN DFPT permittivity and Born charges with their ground state (7 atoms, 147 k-points, 588-point k-mesh for the density and further k-points of its own for the field's response): 28 s on 16 vCPUs (AMD EPYC).", "phono3py and FourPhonon, phonon Boltzmann transport with three-phonon scattering and randomly sampled four-phonon processes, after a fit of force constants to given forces (7 atoms, 1,690 three-phonon q-points): 5.6 min on 16 vCPUs (Intel Xeon).", "Together these used 5.9 vCPU-hours."]}}